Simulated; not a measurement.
{"formula": "Tl2ZnMnBr6", "space_group": "I4", "property": "band gap", "method": {"name": "HSE06, without phonons or spin–orbit coupling, but for the values that name the coupling", "program": "dft", "known_error": "In our tests on 44 magnetic insulators of 3d metals, HSE06 missed the measured gap, mostly an edge of absorption, by 0.7 eV on average, and was usually too wide."}, "notes": ["Whether the gap is direct is judged in the zone of the magnetic cell, which is twice as large as the crystal's primitive cell and folds its bands.", "Excitations within a partly filled d shell can absorb light far below this gap.", "That is with the moments along c, and is only an estimate, since a magnet's band edges may be other states in the two methods.", "The remaining notes are on the crystal's structure and ground state.", "r²SCAN+U+rVV10 can choose the wrong magnetic order, or give one to a crystal that really has none."], "caution": "The crystal's structure or ground state is in some doubt; see the notes after the results.", "values": {"band_gap_eV": 3.34, "gap_type": "indirect", "least_direct_gap_eV": 3.37, "band_gap_with_spin_orbit_eV": 3.32, "sizes_of_the_largest_moments_within_atomic_spheres_μB": {"Mn": 4.47}}, "structure": {"cell": {"a": 7.064, "c": 11.381}, "sites": [["Tl", "4b", 0, 0.5, 0], ["Zn", "2a", 0, 0, 0.2153], ["Mn", "2a", 0, 0, 0.7279], ["Br", "2a", 0, 0, 0.504], ["Br", "2a", 0, 0, 0.9981], ["Br", "8c", 0.1843, 0.6954, 0.2556]], "relaxed_in": "r²SCAN+U+rVV10 (U = 1.7 eV on Mn)", "starting_structure": "a calculated one from the Alexandria database"}, "ground_state": {"method": "r²SCAN+U+rVV10", "program": "dft", "energy_above_hull_meV_per_atom": 58, "band_gap_eV": 2.7, "band_gap_with_spin_orbit_eV": 2.67, "magnetic_order": "antiferromagnetic"}, "notes_on_the_results": {"notes": ["The gap with spin–orbit coupling is HSE06's, less the 0.02 eV that the coupling takes from the gap in r²SCAN+U+rVV10 on this structure.", "The remaining notes are on the crystal's structure and ground state.", "The crystal's relaxation moved far from the starting structure.", "The crystal's relaxation began in space group P1 with 10 atoms in the primitive cell, and ended within 0.03 Å of the higher symmetry of space group I4."]}, "run_times": {"this_property": ["HSE06 single point with band energies (20 atoms, 18 k-points, bands at 7 k-points, spin-polarised): 95 s on 32 vCPUs (Intel Xeon)."]}}